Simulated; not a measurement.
{"formula": "SrRhC2", "space_group": "Amm2", "property": "optical response and colour of a metal", "method": {"name": "r²SCAN", "program": "dft", "known_error": "In our tests on 21 metals, its reflectance near 633 nm missed the measured one by 4 percentage points in the median, but by 19 to 28 in copper, TiN and AuAl₂, and in an earlier test by 38 in VN."}, "notes": ["The spectrum is that of independent particles, without local fields or spin–orbit coupling. The free electrons' damping isn't calculated, but taken as 0.1 eV. The transitions between bands are smeared by 0.1 eV, and their lifetimes, which would smooth peaks and dips, are left out.", "A reflectance is a flat surface's at normal incidence, and the colour is that of its mirror reflection in daylight. They and ε are means over polarisations. The film is free-standing and has that mean ε, and the sunlight is AM1.5G. The sphere is far smaller than the wavelength, and a value for a range is a mean over photon energy.", "The lowest plasmon is taken as the first energy at which ε₁ rises through zero with an ε₂ under 2, or under 5 if that zero is sharp. The strongest peak of energy loss can lie far higher."], "values": {"unscreened_plasma_energy_of_free_electrons_eV": 3.37, "least_unscreened_plasma_energy_over_polarisations_eV": 0.3, "polarisation_of_plasmon_and_onset": "along c", "lowest_plasmon_eV": 1.11, "interband_onset_eV": 1.26, "width_of_clear_window_above_plasmon_eV": 0.15, "reflectance_percent": {"450 nm": 41, "550 nm": 48, "633 nm": 43, "650 nm": 42}, "permittivity_at_633_nm": {"ε1": 11, "ε2": 13}, "interband_ε2": {"0.5 eV": 0.02, "0.75 eV": 0.07, "1 eV": 0.33, "1.25 eV": 4.2, "1.5 eV": 8.0, "2 eV": 14, "3 eV": 10, "5 eV": 5.5}, "colour_CIELAB": {"L*": 74, "a*": -5, "b*": 6, "C*": 8}, "sunlight_absorbed_by_an_opaque_piece_percent": 58, "daylight_through_a_10_nm_film_percent": 29, "width_of_hyperbolic_range_eV": 0.76, "absorption_of_a_small_sphere_in_water_um2_per_um3": {"400 to 700 nm": 17, "700 to 1350 nm": 4.9}, "mean_interband_ε2_from_800_to_2500_nm": 2.4}, "structure": {"cell": {"a": 4.195, "b": 4.722, "c": 6.28}, "sites": [["Sr", "2a", 0, 0, 0], ["Rh", "2b", 0.5, 0, 0.3763], ["C", "4e", 0.5, 0.1419, 0.7017]], "relaxed_in": "r²SCAN", "starting_structure": "a calculated one from the Alexandria database"}, "ground_state": {"method": "r²SCAN", "program": "dft", "energy_above_hull_meV_per_atom": 30, "magnetic_order": "none"}, "notes_on_the_results": {"notes": ["The free electrons' plasma energy is 3.37 eV (0.3 along a, 3.9 along b and 4.4 along c). The plasmon is given for light polarised along c, where the crystal conducts best. With the transitions between bands, the lowest plasmon lies at 1.11 eV, where that polarisation's ε₁ rises through zero and ε₂, with the free electrons' part, is 1.6. By axis, the lowest plasmons are: none under 8 eV along a, 0.87 eV along b and 1.11 eV along c.", "Up to 8 eV, the mean ε₂ of the transitions between bands has local peaks of 17 at 2.2 eV, 5.8 at 4.5 eV and 4.5 at 6.9 eV. For light polarised along c, the ε₂ of the transitions between bands first reaches 1 at 1.26 eV. It stays under 1 from the plasmon up to 1.26 eV, which is a clear window of 0.15 eV.", "At 633 nm, by axis, ε is 14 + 3.7i along a, 5.2 + 21i along b and 13 + 15i along c. Depending on the polarisation, it reflects 34% along a, 51% along b and 44% along c, a contrast of 17 points.", "Between 0.5 and 5 eV, a small sphere of it in water absorbs with its most prominent peak at 1.03 eV, where its cross-section for each volume is 20 μm² per μm³ and ε is −3.2 + 1.8i for the polarisation that absorbs most. By 5 eV that cross-section has risen further, to 57. The sphere's plasmon needs ε₁ near −3.5 and a small ε₂.", "From 0.3 eV, the lowest energy that is looked at, to 1.06 eV the crystal is hyperbolic: ε₁ is negative for one polarisation and positive for another, and in both larger in size than ε₂. The loss matters least at 0.68 eV, where ε is 9.0 + 0.07i along a, −14 + 4.8i along b and −27 + 5.9i along c. Its upper end is set by the negative ε₁, and just beyond it ε is −1.6 + 1.7i along c."]}, "run_times": {"this_property": ["r²SCAN single point with independent-particle optics (4 atoms, 972 k-points, 486-point k-mesh for the optics, 48 bands, k·p interpolation between the k-points): 35 s on 4 vCPUs (AMD EPYC)."]}}